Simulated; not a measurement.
{"formula": "SrCa3Al8", "space_group": "R3m", "property": "plasma frequency and Fermi velocity", "method": {"name": "r²SCAN", "program": "The DFT code and BoltzTraP2 26.3.1", "known_error": "In our tests on 28 metals, its plasma frequencies missed the measured ones by 13% in the median and were mostly too high, most of all in the magnets Fe and FeSn, at 1.7 and 2.6 times the measured."}, "notes": ["BoltzTraP2 interpolated the bands from 663 irreducible k-points. The sums over the Fermi surface are at 300 K, without spin–orbit coupling. The plasma frequency is Drude's, unscreened. All electrons are taken to have one mean free path λ, which isn't calculated. Correlations that make electrons heavier are left out."], "values": {"plasma_frequency_eV": 5.64, "rms_fermi_velocity_1e5_m_per_s": 7.98, "resistivity_times_mean_free_path_1e-16_ohm_m2": 12.6, "lowest_plasma_frequency_eV": 5.44, "highest_plasma_frequency_eV": 5.73, "resistivity_times_mean_free_path_along_best_axis_1e-16_ohm_m2": 12.2, "resistivity_times_mean_free_path_along_worst_axis_1e-16_ohm_m2": 13.5}, "structure": {"cell": {"a": 5.697, "c": 27.899}, "sites": [["Sr", "3a", 0, 0, 0], ["Ca", "3a", 0, 0, 0.1255], ["Ca", "3a", 0, 0, 0.5001], ["Ca", "3a", 0, 0, 0.6243], ["Al", "3a", 0, 0, 0.3124], ["Al", "3a", 0, 0, 0.8125], ["Al", "9b", 0.1663, 0.8337, 0.3971], ["Al", "9b", 0.1672, 0.8328, 0.8946]], "relaxed_in": "r²SCAN", "starting_structure": "a calculated one from the Alexandria database"}, "ground_state": {"method": "r²SCAN", "program": "dft", "energy_above_hull_meV_per_atom": 11, "magnetic_order": "none"}, "notes_on_the_results": {"notes": ["The plasma frequency is 5.73 eV in the ab plane and 5.44 along c, with a root mean square of 5.64. On their own k-mesh, these sums have 0.42 states per eV and atom at the Fermi level.", "The resistivity times λ is 12.2 × 10⁻¹⁶ Ω m² in the ab plane and 13.5 along c, with a harmonic mean of 12.6."]}, "run_times": {"this_property": ["r²SCAN single point with band energies (12 atoms, 196 k-points, bands at 35 k-points): 19 s on 4 vCPUs (AMD EPYC).", "r²SCAN single point with band energies, 6 runs (12 atoms, 196 k-points): from 14 s (bands at 98 k-points) to 22 s (bands at 320 k-points) on 16 vCPUs (AMD EPYC), summing to 1.9 min.", "BoltzTraP2, band interpolation and Boltzmann transport, 4 runs (12 atoms, 7 bands): from 8 s (35 irreducible k-points) to 11 s (663 irreducible k-points) on 4 vCPUs (AMD EPYC), summing to 35 s.", "Together these used 33 vCPU-minutes."]}}